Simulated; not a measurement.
{"material": "amorphous Al₀.₈Ca₀.₂O₁.₄ on 4H-SiC", "family": "amorphous insulators on GaN and silicon carbide", "design": {"channel": "4H-SiC", "host": "Al", "guest": "Ca", "share": 0.2, "nitrogen": 0}, "what": "one cell of amorphous Al₀.₈Ca₀.₂O₁.₄", "formula": "Al40Ca10O70", "method": "Quenched from the melt with the learned potential PET-MAD, which also gave the vibrations, and relaxed with its cell in r²SCAN (our DFT code). The gap with vibrations is from one snapshot, so its difference from the gap at rest is noisy. A gap is at Γ. It passes over one filled level for every 20 anions, and up to as many empty ones that are spread over fewer than ten atoms. Our DFT code is version 0.2.0, and VASP is version 6.6.1, in our patched build r10. PET-MAD gives forces in two ways, as the gradient of its energy and by a quicker direct prediction, which needn't agree with it. This cell was quenched with the gradient, and the glasses in the method's own check against measurements with the direct forces. The optical permittivity is from r²SCAN in VASP.", "check_against_measurements": {"summary": "Barriers for holes were compared with 18 photoemission values from three groups, mostly of simple oxides on GaN. A change of insulator within one group's values was 0.63 eV off, against 1.03 eV for predicting no change, but among the metal oxides alone it was hardly better than predicting no change. Barriers for electrons failed the same check (1.6 eV off, no better than no change), and oxynitrides, the interface's own dipole and the other properties are unchecked.", "properties": {"barrier for holes": {"bar": "missed, with an error in a change of 0.63 eV, where 0.5 was allowed and predicting no change gives 1.03", "least_change_taken_as_resolved": "0.65 eV"}}, "failed": {"barrier for electrons": "an error in a change of 1.63 eV, against a bar of 0.50 and 1.60 for predicting no change"}}, "known_limit": "Against 12 measured cases on GaN and SiC, ten of this method's conduction edges were within about 0.8 eV, as often high as low. MgO's was about 3 eV too low, and that of an oxide of Al and Ti 1.5 eV too high. So a change in the barrier for electrons between insulators was no better than predicting none.", "caveats": ["By our own rule, a cell is partly crystallised if its cations' strongest Bragg peak is over half a perfect crystal's. Glassy ones have 0.15 to 0.4 of it, and some lie between.", "The hybrid's gaps of these glasses can miss those of real films by about 2 eV either way. Silica's is 9.9 eV against a measured 8.9 (Afanas'ev and Stesmans, 2000), and MgO's barriers on GaN are 2.3 eV for holes and 0.1 for electrons, against a measured 1.2 and 2.8 (Supardan and colleagues, 2019)."], "quench_ps": 13.8, "partly_crystallised": false, "density_g_cm3": 2.736, "optical_permittivity_zz": 2.592, "gap_ev": {"r2scan": 4.089, "hse06": 5.153, "dielectric_dependent_pbe0": 7.223, "dielectric_dependent_pbe0_with_vibrations": 6.928}, "cations": {"Al": {"anions_around": 4.15, "median_bond_angstrom": 1.778}, "Ca": {"anions_around": 5.3, "median_bond_angstrom": 2.358}}, "largest_force_left_ev_angstrom": 0.043, "structure_from_learned_potential": {"lattice_angstrom": [[11.659, 0.0, 0.0], [0.0, 11.659, 0.0], [0.0, 0.0, 11.659]], "sites_fractional": [["O", 0.891, 0.4966, 0.4806], ["O", 0.3935, 0.0865, 0.413], ["O", 0.9207, 0.9016, 0.6893], ["O", 0.3907, 0.4961, 0.6275], ["O", 0.1419, 0.0465, 0.0789], ["O", 0.7646, 0.281, 0.0793], ["O", 0.5391, 0.6317, 0.5117], ["Al", 0.3379, 0.3773, 0.5356], ["Ca", 0.7064, 0.1089, 0.135], ["Ca", 0.6486, 0.3948, 0.9777], ["O", 0.7234, 0.6068, 0.6549], ["O", 0.5003, 0.7663, 0.9468], ["O", 0.4673, 0.2874, 0.5228], ["O", 0.5024, 0.1228, 0.6619], ["Al", 0.7684, 0.9035, 0.7043], ["O", 0.7974, 0.2687, 0.6334], ["Al", 0.4908, 0.1344, 0.5133], ["Al", 0.3798, 0.0029, 0.9133], ["Ca", 0.1979, 0.0811, 0.4259], ["Ca", 0.9896, 0.75, 0.8434], ["O", 0.1854, 0.2377, 0.9158], ["Al", 0.4294, 0.6674, 0.863], ["Al", 0.4345, 0.228, 0.1035], ["Al", 0.6171, 0.8647, 0.1962], ["Al", 0.8558, 0.5227, 0.8852], ["Ca", 0.5897, 0.3018, 0.3528], ["Al", 0.2477, 0.1962, 0.7783], ["O", 0.1286, 0.6518, 0.9512], ["O", 0.3157, 0.7314, 0.537], ["Al", 0.8716, 0.9436, 0.2965], ["Al", 0.4004, 0.5345, 0.3251], ["Al", 0.9627, 0.8645, 0.5432], ["O", 0.2825, 0.257, 0.1466], ["O", 0.7668, 0.3324, 0.419], ["Ca", 0.8288, 0.6894, 0.1438], ["Ca", 0.1126, 0.5397, 0.4235], ["Al", 0.8995, 0.3308, 0.1013], ["O", 0.0199, 0.241, 0.0697], ["O", 0.8913, 0.0533, 0.1914], ["O", 0.5443, 0.1981, 0.196], ["Al", 0.6446, 0.9367, 0.4449], ["O", 0.0195, 0.6131, 0.1865], ["Al", 0.0346, 0.2825, 0.3268], ["O", 0.9136, 0.6375, 0.977], ["O", 0.0046, 0.3769, 0.6376], ["Al", 0.4311, 0.4815, 0.067], ["O", 0.3765, 0.1163, 0.0152], ["O", 0.2906, 0.0541, 0.8042], ["O", 0.1526, 0.5639, 0.6181], ["Al", 0.0918, 0.2674, 0.586], ["Al", 0.4926, 0.2833, 0.6919], ["O", 0.1632, 0.8114, 0.1418], ["Al", 0.2056, 0.8105, 0.4594], ["Al", 0.2934, 0.6132, 0.6345], ["O", 0.1163, 0.8952, 0.5501], ["O", 0.7215, 0.8961, 0.563], ["O", 0.9129, 0.9674, 0.44], ["O", 0.6678, 0.9125, 0.0605], ["Al", 0.8763, 0.3473, 0.5345], ["O", 0.5295, 0.6315, 0.7586], ["O", 0.1365, 0.4482, 0.8352], ["Al", 0.0607, 0.4924, 0.7111], ["Al", 0.2324, 0.1602, 0.0387], ["O", 0.717, 0.5821, 0.9029], ["O", 0.7981, 0.3895, 0.8414], ["O", 0.7027, 0.8136, 0.8132], ["O", 0.0732, 0.901, 0.9042], ["Al", 0.6194, 0.5733, 0.2263], ["Al", 0.0251, 0.1093, 0.1533], ["O", 0.6053, 0.2408, 0.8077], ["O", 0.7637, 0.5312, 0.243], ["O", 0.1246, 0.1658, 0.6889], ["O", 0.5071, 0.872, 0.4389], ["O", 0.2727, 0.9079, 0.368], ["Al", 0.5966, 0.0913, 0.7757], ["O", 0.9344, 0.5724, 0.7435], ["O", 0.9335, 0.8213, 0.241], ["Al", 0.0906, 0.3509, 0.9596], ["O", 0.3418, 0.4868, 0.1904], ["Al", 0.6749, 0.6617, 0.7877], ["O", 0.5407, 0.4827, 0.3179], ["O", 0.297, 0.6544, 0.782], ["Al", 0.6068, 0.8688, 0.9297], ["O", 0.1349, 0.3884, 0.3013], ["O", 0.4762, 0.9167, 0.2149], ["O", 0.5302, 0.9925, 0.8726], ["Ca", 0.8022, 0.0984, 0.5514], ["O", 0.625, 0.0896, 0.4589], ["Al", 0.04, 0.5712, 0.0449], ["O", 0.4601, 0.3457, 0.0159], ["O", 0.6416, 0.7213, 0.2147], ["Al", 0.5446, 0.5444, 0.6302], ["O", 0.9859, 0.2502, 0.4709], ["Al", 0.861, 0.6061, 0.5958], ["O", 0.0851, 0.1496, 0.2848], ["O", 0.2191, 0.2845, 0.5145], ["O", 0.1585, 0.4483, 0.0569], ["O", 0.1268, 0.7207, 0.3715], ["O", 0.3093, 0.4787, 0.4258], ["O", 0.5647, 0.5361, 0.0923], ["O", 0.3644, 0.5667, 0.9613], ["Al", 0.1629, 0.901, 0.0214], ["Al", 0.4124, 0.9528, 0.3458], ["Al", 0.8283, 0.443, 0.3395], ["Al", 0.45, 0.7294, 0.453], ["O", 0.5933, 0.4047, 0.6766], ["Al", 0.2277, 0.5632, 0.8913], ["O", 0.9551, 0.4334, 0.9935], ["O", 0.7121, 0.9327, 0.3027], ["Ca", 0.1129, 0.9783, 0.7384], ["O", 0.3476, 0.2927, 0.725], ["O", 0.3088, 0.8927, 0.9828], ["Ca", 0.3601, 0.7741, 0.1346], ["Al", 0.7147, 0.3298, 0.7385], ["Al", 0.223, 0.3932, 0.1837], ["O", 0.4034, 0.6845, 0.3155], ["O", 0.9311, 0.7205, 0.54], ["Al", 0.0664, 0.7485, 0.2367], ["O", 0.7307, 0.0429, 0.7409], ["O", 0.9214, 0.356, 0.2521]]}, "structure_after_r2scan": {"lattice_angstrom": [[11.816, -0.014, 0.093], [-0.014, 11.795, 0.198], [0.093, 0.198, 11.328]], "sites_fractional": [["O", 0.8911, 0.4991, 0.4785], ["O", 0.3941, 0.0843, 0.4122], ["O", 0.9195, 0.9004, 0.6893], ["O", 0.3908, 0.494, 0.6329], ["O", 0.1413, 0.0489, 0.0775], ["O", 0.7625, 0.2828, 0.0875], ["O", 0.5385, 0.6367, 0.5185], ["Al", 0.3357, 0.3693, 0.5468], ["Ca", 0.7053, 0.1061, 0.1276], ["Ca", 0.6502, 0.405, 0.9896], ["O", 0.7302, 0.609, 0.6587], ["O", 0.4916, 0.7668, 0.9464], ["O", 0.4683, 0.2876, 0.5162], ["O", 0.507, 0.1241, 0.6607], ["Al", 0.7688, 0.904, 0.7056], ["O", 0.8005, 0.2684, 0.6415], ["Al", 0.4911, 0.1366, 0.5079], ["Al", 0.3802, 0.0069, 0.9122], ["Ca", 0.2025, 0.0836, 0.4162], ["Ca", 0.0001, 0.7477, 0.8385], ["O", 0.1936, 0.2435, 0.9197], ["Al", 0.4284, 0.6652, 0.8634], ["Al", 0.4366, 0.2271, 0.1043], ["Al", 0.6166, 0.8626, 0.1958], ["Al", 0.8582, 0.5251, 0.886], ["Ca", 0.6004, 0.3036, 0.3462], ["Al", 0.2466, 0.1994, 0.7776], ["O", 0.1314, 0.6469, 0.951], ["O", 0.3166, 0.7332, 0.5326], ["Al", 0.868, 0.9393, 0.2916], ["Al", 0.3985, 0.5306, 0.3323], ["Al", 0.9646, 0.8658, 0.5409], ["O", 0.2855, 0.252, 0.1537], ["O", 0.7722, 0.3339, 0.4205], ["Ca", 0.8218, 0.6909, 0.1344], ["Ca", 0.1115, 0.5402, 0.4173], ["Al", 0.8974, 0.33, 0.0976], ["O", 0.0133, 0.2401, 0.0609], ["O", 0.8895, 0.0495, 0.1821], ["O", 0.5466, 0.1942, 0.195], ["Al", 0.6426, 0.9411, 0.4438], ["O", 0.0188, 0.6088, 0.1945], ["Al", 0.0299, 0.2812, 0.326], ["O", 0.9198, 0.6371, 0.9764], ["O", 0.0091, 0.3801, 0.6337], ["Al", 0.4298, 0.4819, 0.0713], ["O", 0.3795, 0.1191, 0.0144], ["O", 0.2911, 0.0596, 0.8019], ["O", 0.1536, 0.5682, 0.6151], ["Al", 0.0905, 0.2662, 0.5864], ["Al", 0.4967, 0.28, 0.6883], ["O", 0.1562, 0.8113, 0.142], ["Al", 0.2064, 0.812, 0.4559], ["Al", 0.2948, 0.6099, 0.6281], ["O", 0.1169, 0.897, 0.5465], ["O", 0.7205, 0.9018, 0.5626], ["O", 0.9132, 0.9678, 0.4346], ["O", 0.6693, 0.9063, 0.0549], ["Al", 0.8783, 0.3493, 0.5383], ["O", 0.5346, 0.6186, 0.7693], ["O", 0.1412, 0.4479, 0.8332], ["Al", 0.0627, 0.4927, 0.709], ["Al", 0.2373, 0.1597, 0.0426], ["O", 0.7242, 0.5886, 0.9153], ["O", 0.7897, 0.3972, 0.8449], ["O", 0.6953, 0.8111, 0.8115], ["O", 0.0738, 0.8992, 0.9026], ["Al", 0.615, 0.576, 0.2316], ["Al", 0.0212, 0.1093, 0.1478], ["O", 0.605, 0.2365, 0.81], ["O", 0.7575, 0.5282, 0.2371], ["O", 0.118, 0.1717, 0.7015], ["O", 0.5077, 0.8734, 0.438], ["O", 0.2762, 0.9088, 0.3592], ["Al", 0.6001, 0.0903, 0.7758], ["O", 0.9382, 0.5698, 0.7426], ["O", 0.9258, 0.816, 0.2384], ["Al", 0.0931, 0.3505, 0.9604], ["O", 0.3406, 0.4794, 0.1978], ["Al", 0.6763, 0.6595, 0.7914], ["O", 0.538, 0.4816, 0.3269], ["O", 0.301, 0.6544, 0.7775], ["Al", 0.6006, 0.8651, 0.9272], ["O", 0.1343, 0.3821, 0.3084], ["O", 0.4784, 0.9169, 0.2094], ["O", 0.5278, 0.9912, 0.8724], ["Ca", 0.803, 0.1035, 0.5463], ["O", 0.6246, 0.0927, 0.4525], ["Al", 0.0406, 0.5679, 0.0487], ["O", 0.4627, 0.3499, 0.0198], ["O", 0.6421, 0.7214, 0.2222], ["Al", 0.5392, 0.5403, 0.6349], ["O", 0.9828, 0.2479, 0.475], ["Al", 0.8638, 0.6079, 0.5947], ["O", 0.0772, 0.1509, 0.2815], ["O", 0.2203, 0.2748, 0.5158], ["O", 0.1559, 0.4429, 0.0626], ["O", 0.1259, 0.7234, 0.3725], ["O", 0.3034, 0.4784, 0.4367], ["O", 0.5581, 0.5422, 0.0963], ["O", 0.361, 0.564, 0.9636], ["Al", 0.1609, 0.9054, 0.0214], ["Al", 0.415, 0.9553, 0.3426], ["Al", 0.8311, 0.4465, 0.3361], ["Al", 0.4521, 0.7308, 0.4507], ["O", 0.5942, 0.4018, 0.6725], ["Al", 0.2295, 0.5616, 0.8896], ["O", 0.9566, 0.4345, 0.99], ["O", 0.7106, 0.9335, 0.2987], ["Ca", 0.1138, 0.9833, 0.7358], ["O", 0.3485, 0.2914, 0.7126], ["O", 0.3058, 0.9002, 0.9861], ["Ca", 0.353, 0.7798, 0.1391], ["Al", 0.7129, 0.3304, 0.7428], ["Al", 0.2247, 0.3865, 0.1893], ["O", 0.4066, 0.6794, 0.3138], ["O", 0.9335, 0.7235, 0.5387], ["Al", 0.0581, 0.7464, 0.2376], ["O", 0.7325, 0.0412, 0.7436], ["O", 0.9239, 0.3605, 0.2484]]}, "run_times": ["r²SCAN and HSE06 on the channel's crystal in our DFT code (8 atoms): 8 s on 16 vCPUs (Intel Xeon).", "melt and quench of the insulator on the channel with PET-MAD, 10 runs (288 atoms): 1,172 to 2,865 s each on 16 vCPUs (AMD EPYC).", "r²SCAN relaxation of the stack in our DFT code, 10 runs (384 atoms): 182 to 597 s each on 16 vCPUs (Intel Xeon).", "melt, quench and vibrations of the glass with PET-MAD, on its energy's gradient, 6 runs (120 atoms): 3,834 to 4,713 s each on 4 vCPUs (AMD EPYC, Intel Xeon).", "r²SCAN relaxation of the glass in our DFT code, 6 runs (120 atoms): 92 to 249 s each on 16 vCPUs (AMD EPYC, Intel Xeon).", "levels of the glass in our DFT code, once with HSE06 and twice with dielectric-dependent PBE0, 6 runs (120 atoms): 157 to 395 s each on 16 vCPUs (AMD EPYC, Intel Xeon)."]}